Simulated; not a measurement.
{"formula": "Ba2WO3F4", "space_group": "Cc", "property": "dielectric response", "method": {"name": "r²SCAN perturbation theory, at 0 K", "program": "dft", "known_error": "In our tests against measurements, in r²SCAN, electronic permittivities under 5, in transition metals' compounds, were typically 10% off (4 crystals), and static ones under 20 were 4% off (85, mostly measured at room temperature)."}, "notes": ["The indices and the reflectance, at normal incidence, hold well below the gap and above the vibrations, and the polarisability is by Clausius and Mossotti's relation. A single permittivity is a mean over directions, and the single index and the reflectance follow from the mean electronic permittivity. The principal indices are listed lowest first, and the birefringence is their spread.", "Tensors have x along a and y in the plane of a and b, and a Born tensor is that of the atom at its site's listed position, with a row for each direction of the field. An element's sites are numbered in the structure's order.", "The listed frequencies are harmonic, at Γ and transverse, with each degenerate set given once. Stability away from Γ wasn't calculated.", "The static permittivity is for a cell that keeps its shape, so it leaves out any part from a piezoelectric strain.", "The values leave out spin–orbit coupling.", "The remaining notes are on the crystal's structure and ground state.", "In a wide-gap oxide of Ti, V, Nb, Ta, Mo or W, the gap in r²SCAN is typically 0 to 15% below the measured edge of absorption, by our tests.", "With spin–orbit coupling a gap in r²SCAN is usually too narrow, so it needn't be nearer the real one than the gap without."], "values": {"static_permittivity": 14.3, "electronic_permittivity": 2.99, "ionic_permittivity": 11.3, "refractive_index": 1.73, "principal_refractive_indices": [1.68, 1.694, 1.815], "birefringence": 0.135, "reflectance_below_the_gap": 0.072, "electronic_polarisability_Å3_per_formula_unit": 15.0, "static_permittivity_tensor": [[15.0, 0, -3.0], [0, 10.4, 0], [-3.0, 0, 17.5]], "electronic_permittivity_tensor": [[3.02, 0, -0.2], [0, 2.82, 0], [-0.2, 0, 3.14]], "born_charges_e": [{"site": "Ba1", "mean": 2.77, "tensor": [[2.67, -0.28, -0.11], [-0.34, 2.86, -0.01], [-0.11, 0.12, 2.77]]}, {"site": "Ba2", "mean": 2.71, "tensor": [[2.72, -0.22, 0.23], [-0.15, 2.77, 0.17], [0.24, 0.05, 2.65]]}, {"site": "W", "mean": 5.84, "tensor": [[6.07, -1.05, -1.67], [-0.14, 4.42, -0.13], [-1.7, 0.85, 7.02]]}, {"site": "O1", "mean": -1.59, "tensor": [[-2.14, 0.31, -0.53], [0.41, -1.2, 0.34], [-0.52, 0.37, -1.44]]}, {"site": "O2", "mean": -1.73, "tensor": [[-1.35, 0.57, -0.25], [0.46, -2.13, 0.63], [-0.29, 0.61, -1.71]]}, {"site": "O3", "mean": -2.59, "tensor": [[-2.63, -0.35, 2.44], [-0.32, -1.15, 0.64], [2.44, 0.7, -3.97]]}, {"site": "F1", "mean": -1.35, "tensor": [[-1.29, -0.11, -0.1], [-0.1, -1.44, -0.02], [-0.13, -0.04, -1.31]]}, {"site": "F2", "mean": -1.36, "tensor": [[-1.81, 0.39, -0.2], [0.35, -1.09, 0.24], [-0.12, 0.34, -1.19]]}, {"site": "F3", "mean": -1.38, "tensor": [[-1.24, 0.07, 0.04], [0.07, -1.28, -0.18], [0.07, -0.16, -1.61]]}, {"site": "F4", "mean": -1.32, "tensor": [[-1.0, -0.24, 0.16], [-0.21, -1.77, -0.51], [0.12, -0.57, -1.2]]}], "infrared_active_frequencies_cm-1": [58, 67, 75, 78, 78, 88, 89, 92, 94, 101, 108, 119, 125, 125, 129, 134, 139, 149, 152, 164, 165, 172, 182, 187, 192, 195, 207, 207, 213, 215, 229, 229, 239, 248, 253, 260, 265, 266, 305, 327, 331, 332, 381, 393, 395, 403, 409, 428, 440, 464, 464, 648, 816, 843, 876, 937, 973], "permittivity_that_each_adds": [0.84, 0.01, 0.04, 0.01, 0.39, 0.08, 0.39, 0.16, 0.63, 0.72, 0.06, 0.03, 0.03, 0.02, 0.16, 0.01, 0.09, 0.03, 0.75, 0.01, 1.75, 0.89, 0.0, 1.26, 0.34, 0.2, 0.43, 0.54, 0.04, 0.24, 0.02, 0.0, 0.03, 0.0, 0.07, 0.0, 0.01, 0.0, 0.08, 0.0, 0.0, 0.1, 0.04, 0.02, 0.04, 0.03, 0.01, 0.08, 0.02, 0.01, 0.01, 0.43, 0.06, 0.08, 0.0, 0.01, 0.0], "other_optical_frequencies_cm-1": [], "highest_polar_longitudinal_frequency_cm-1": 975}, "structure": {"cell": {"a": 11.481, "b": 9.438, "c": 7.186, "beta": 126.06}, "sites": [["Ba", "4a", 0, 0.1181, 0], ["Ba", "4a", 0.2076, 0.3246, 0.6716], ["W", "4a", 0.3827, 0.031, 0.5483], ["O", "4a", 0.0583, 0.4077, 0.1783], ["O", "4a", 0.2833, 0.1835, 0.3929], ["O", "4a", 0.3674, 0.0607, 0.7919], ["F", "4a", 0.0022, 0.1507, 0.3785], ["F", "4a", 0.1886, 0.0834, 0.893], ["F", "4a", 0.32, 0.4628, 0.0567], ["F", "4a", 0.4619, 0.1664, 0.1905]], "relaxed_in": "r²SCAN", "starting_structure": "a calculated one from the Materials Project"}, "ground_state": {"method": "r²SCAN", "program": "dft", "energy_above_hull_meV_per_atom": 0, "magnetic_order": "none"}, "notes_on_the_results": {"notes": ["Of the 11.3 that the ions add to the mean permittivity, 1.75 comes from the vibration at 165 cm⁻¹ (kinetic energy 84% F) and 1.26 from that at 187 cm⁻¹ (67% F and 23% O). The lowest vibration that adds 0.1 or more is at 58 cm⁻¹ (49% Ba, 32% W and 15% F), and adds 0.84. The polar vibrations' mean frequency, weighted by what each adds and taken over inverse squares, is 120 cm⁻¹.", "The lowest optical vibration's kinetic energy is 49% Ba, 32% W and 15% F, and the highest one's 97% O."]}, "run_times": {"this_property": ["r²SCAN DFPT Γ-point phonons, permittivity and Born charges with their ground state (20 atoms, 32 k-points, further k-points of its own for the field's response): 57 s on 16 vCPUs (AMD EPYC)."]}}